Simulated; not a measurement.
{"formula": "Y3Pd3In2Sn", "space_group": "Amm2", "property": "Mössbauer parameters", "of": {"nucleus": "119Sn"}, "method": {"name": "r²SCAN", "program": "dft", "known_error": "In our tests its isomer shifts missed 27 measured ones by 0.12 mm/s on average, and its splittings were typically a quarter off, and too large for tin(II)."}, "notes": ["The parameters are for atoms at rest. Velocities are for the γ ray of 23.87 keV. The splitting has the sign of eQVzz, for the excited level's tabulated quadrupole moment Q of −132 mb (Stone, IAEA, INDC(NDS)-0833, 2021).", "The isomer shift is against CaSnO₃ or SnO₂, from the density at the nucleus by a straight line that is fitted to the measured shifts of 27 sites. How well it ranks similar crystals hasn't been tested.", "Spin–orbit coupling is left out, which can move the gradients at and beside In and Sn. In our tests it moved some heavy elements' by next to nothing, and Bi's in Bi₂Se₃ by over half."], "values": {"sites": {"Sn": {"isomer_shift_mm_per_s": 1.73, "quadrupole_splitting_mm_per_s": 0.77, "Vzz_1e21_V_per_m2": -9.1, "asymmetry": 0.41, "Vzz_axis": "along b"}}}, "structure": {"cell": {"a": 3.799, "b": 13.302, "c": 7.726}, "sites": [["Y", "2a", 0, 0, 0], ["Y", "4d", 0, 0.2043, 0.3931], ["Pd", "2a", 0, 0, 0.5892], ["Pd", "4e", 0.5, 0.1661, 0.0968], ["In", "4e", 0.5, 0.1302, 0.7276], ["Sn", "2b", 0.5, 0, 0.3343]], "relaxed_in": "r²SCAN", "starting_structure": "a guess, made by putting other elements into another crystal's structure, and relaxing or resizing it with learned potentials"}, "ground_state": {"method": "r²SCAN", "program": "dft", "energy_above_hull_meV_per_atom": 0, "magnetic_order": "none"}, "notes_on_the_results": {"notes": ["By Löwdin's projections, Sn's valence shell holds 1.34 s and 2.99 p electrons, of which the p orbital along the axis of Vzz holds 1.10 electrons, and the two across it 0.95 each on average. These counts move charge from anions to cations, so they compare only between sites with like neighbours, and to about 0.03 electron. In our tests an imbalance of under 0.2 electron followed the gradient poorly. In a few test crystals an s electron was worth about +3.6 mm/s of shift, and a p electron −0.4."]}, "run_times": {"this_property": ["r²SCAN single point with electric field gradients, 2 runs (9 atoms): 23 s (1,056 k-points) and 40 s (2,048 k-points) on 16 vCPUs (AMD EPYC).", "r²SCAN single point (9 atoms, 480 k-points): 63 s on 4 vCPUs (AMD EPYC).", "Together these used 21 vCPU-minutes."]}}